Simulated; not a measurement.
{"formula": "Ti2PdZn5", "space_group": "I4/mmm", "property": "plasma frequency and Fermi velocity", "method": {"name": "r²SCAN", "program": "The DFT code and BoltzTraP2 26.3.1", "known_error": "In our tests on 28 metals, its plasma frequencies missed the measured ones by 13% in the median and were mostly too high, most of all in the magnets Fe and FeSn, at 1.7 and 2.6 times the measured."}, "notes": ["BoltzTraP2 interpolated the bands from 598 irreducible k-points. The sums over the Fermi surface are at 300 K, without spin–orbit coupling. The plasma frequency is Drude's, unscreened. All electrons are taken to have one mean free path λ, which isn't calculated. Correlations that make electrons heavier are left out.", "These are the figures of the magnetic order that is given, and can change much with that order.", "The remaining notes are on the crystal's structure and ground state.", "r²SCAN can give a metal moments that are too large, or that the real one lacks, and can choose the wrong order."], "values": {"plasma_frequency_eV": 4.77, "rms_fermi_velocity_1e5_m_per_s": 6.02, "resistivity_times_mean_free_path_1e-16_ohm_m2": 13.9, "lowest_plasma_frequency_eV": 3.13, "highest_plasma_frequency_eV": 5.41, "resistivity_times_mean_free_path_along_best_axis_1e-16_ohm_m2": 10.8, "resistivity_times_mean_free_path_along_worst_axis_1e-16_ohm_m2": 32.5}, "structure": {"cell": {"a": 3.901, "c": 15.353}, "sites": [["Ti", "4e", 0, 0, 0.2444], ["Pd", "2a", 0, 0, 0], ["Zn", "2b", 0, 0, 0.5], ["Zn", "8g", 0, 0.5, 0.12]], "relaxed_in": "r²SCAN", "starting_structure": "a calculated one from the Alexandria database"}, "ground_state": {"method": "r²SCAN", "program": "dft", "energy_above_hull_meV_per_atom": 45, "magnetic_order": "antiferromagnetic"}, "notes_on_the_results": {"notes": ["The plasma frequency is 5.41 eV in the ab plane and 3.13 along c, with a root mean square of 4.77. On their own k-mesh, these sums have 0.35 states per eV and atom at the Fermi level.", "The resistivity times λ is 10.8 × 10⁻¹⁶ Ω m² in the ab plane and 32.5 along c, with a harmonic mean of 13.9."]}, "run_times": {"this_property": ["r²SCAN single point with band energies, 7 runs (16 atoms, 576 k-points, spin-polarised): from 29 s (bands at 44 k-points) to 87 s (bands at 320 k-points) on 16 vCPUs (AMD EPYC), summing to 7.2 min.", "BoltzTraP2, band interpolation and Boltzmann transport, 4 runs (16 atoms, 20 bands): from 5 s (44 irreducible k-points) to 10 s (598 irreducible k-points) on 4 vCPUs (Intel Xeon), summing to 30 s.", "Together these used 2.0 vCPU-hours."]}}